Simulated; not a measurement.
{"formula": "BaGaAlO4", "space_group": "C2", "property": "spin–orbit splittings at the band edges", "method": {"name": "r²SCAN with spin–orbit coupling", "program": "dft", "known_error": "In our tests on 11 semiconductors with no atom heavier than tellurium, r²SCAN's split-off energies were typically 5% under the measured ones (in Carrier and Wei, arXiv:cond-mat/0403409), while its gaps are usually too narrow, and its spin splittings have had only one test against measurement (Sakano et al., arXiv:1205.3005)."}, "notes": ["The bands, and so the gap, were made self-consistent with spin–orbit coupling, with no atom moved.", "The remaining notes are on the crystal's structure and ground state.", "The gap in r²SCAN is typically 20 to 30% too narrow, by our tests."], "structure": {"cell": {"a": 9.173, "b": 5.259, "c": 8.917, "beta": 91.87}, "sites": [["Ba", "4c", 0.008, 0, 0.24], ["Ga", "4c", 0.1656, 0.47, 0.5551], ["Al", "4c", 0.1669, 0.522, 0.9451], ["O", "2a", 0, 0.6476, 0], ["O", "2b", 0, 0.2884, 0.5], ["O", "4c", 0.1657, 0.5815, 0.7507], ["O", "4c", 0.1797, 0.7475, 0.435], ["O", "4c", 0.1829, 0.194, 0.9803]], "relaxed_in": "r²SCAN", "starting_structure": "a calculated one from the Alexandria database"}, "values": {"r²SCAN_gap_without_the_coupling_eV": 4.3, "r²SCAN_gap_with_the_coupling_eV": 4.3, "valence_top_at": "Γ", "conduction_bottom_at": "Γ", "valence_spin_splitting_meV": 0, "valence_spin_splitting_coefficient_α_eV_Å": "under 0.05", "conduction_spin_splitting_meV": 0, "conduction_spin_splitting_coefficient_α_eV_Å": "under 0.05"}, "ground_state": {"method": "r²SCAN", "program": "dft", "energy_above_hull_meV_per_atom": 14, "magnetic_order": "none"}, "notes_on_the_results": {"notes": ["Without the coupling, neither edge is a threefold level that lies clear of the other bands, so no split-off energy is given.", "Spins at the valence edge: the band's two branches lie within 1 meV of each other. Near Γ they have no splitting that is linear in k, or one with a coefficient under 0.05 eV Å. The fit gives about 0.021, which is too small to be resolved here.", "Spins at the conduction edge: the band's two branches lie within 1 meV of each other. Near Γ they have no splitting that is linear in k, or one with a coefficient under 0.05 eV Å. The fit gives about 0.019, which is too small to be resolved here."]}, "run_times": {"this_property": ["r²SCAN+SOC single point with band energies (14 atoms, 50 k-points, with a search for the band edges over many further k-points): 35 s on 16 vCPUs (AMD EPYC)."]}}